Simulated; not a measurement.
{"series": "A film of a polar (Pca2₁) fluorite-type crystal (001), 10 cation planes thick, at the polar bulk's lattice, between W(110) electrodes", "what_changes": "the film", "about": "These values are gathered from the members' own records, and the series may have further members that aren't given here. A pair of members is compared in the methods that have both. The methods disagree on it if two put it in opposite orders, each by more than any stated margin, and it's otherwise too close to tell if one is within that margin. Signs are counted likewise. A percentage is null where the mean size is within the margin. Agreement between methods doesn't show that they're right.", "quantities": [{"quantity": "the electron barrier at the top electrode, with the polarisation pointing towards it, with HSE06's band edges, in eV", "methods_and_checks": ["Each is a shorted, periodic stack at 0 K, relaxed in r²SCAN+rVV10 in VASP from one domain, with interfaces that the learned potential PET-MAD proposed. The other methods are single points on that structure. The electrodes are strained onto the film, by amounts and in cells that can differ between members. An alloy is one ordered arrangement. A stack with an electrode of pure Fe, Co or Ni has collinear spin, and any other has no spin, even if it's magnetic. A barrier is the distance from the Fermi level to the film's band edge, extrapolated to its outermost cations along the straight line of the electrostatic potential at its middle's atoms, whose slope is the field. In a polar (001) fluorite that line is fitted with a tail from each face, which falls to 31% a plane, so its field is the one that the middle would have without the faces' distortions. The values with HSE06's edges are r²SCAN+rVV10's, moved by HSE06's shift of the edge in the film's bulk, so for one bulk their changes are r²SCAN+rVV10's own. These ideal interfaces miss our marks against measured ones, which are rough, oxidised and full of defects. Our 52 barriers with HSE06's edges are a mean of 0.6 eV (28%) off, counting three that we couldn't calculate as wholly wrong, and their changes between electrodes 0.47 eV (94%), with 71% of signs right. In GaN the Fermi level always came out too near the valence band, by up to 1.2 eV. In our own tests, HSE06 in the whole stack differed from its edges alone by a mean of 0.15 eV, and by up to 0.7 (25%). An electrode twice as thick moved two stacks' barriers by up to 0.07 eV (3%), and Quantum ESPRESSO matched VASP's PBEsol barriers to a mean of 0.01 eV (under 1%). Faces of nearly the same energy can have very different barriers, and the search can miss a lower one. Between HfO₂, Hf₀.₅Zr₀.₅O₂ and ZrO₂ on one electrode, beyond the usual shift between those films, 30% of the barriers differed by over 0.25 eV (14% of their mean), and the worst by 2.5 eV, which can reverse the change on switching. So such a difference may come from the face that was found, and not from the film or electrode."], "members": [{"member": "HfO₂", "note": "Its cell has 79 Å², with an electrode strained by up to 2%.", "HSE06's edges on r²SCAN+rVV10's line-up": 2.78}, {"member": "Hf₀.₅Zr₀.₅O₂", "note": "Its cell has 79 Å², with an electrode strained by up to 2%.", "HSE06's edges on r²SCAN+rVV10's line-up": 2.42}, {"member": "ZrO₂", "note": "Its cell has 80 Å², with an electrode strained by up to 3%.", "HSE06's edges on r²SCAN+rVV10's line-up": 2.32}]}, {"quantity": "the electron barrier at the top electrode, with the polarisation pointing towards it, in eV", "methods_and_checks": ["Each is a shorted, periodic stack at 0 K, relaxed in r²SCAN+rVV10 in VASP from one domain, with interfaces that the learned potential PET-MAD proposed. The other methods are single points on that structure. The electrodes are strained onto the film, by amounts and in cells that can differ between members. An alloy is one ordered arrangement. A stack with an electrode of pure Fe, Co or Ni has collinear spin, and any other has no spin, even if it's magnetic. A barrier is the distance from the Fermi level to the film's band edge, extrapolated to its outermost cations along the straight line of the electrostatic potential at its middle's atoms, whose slope is the field. In a polar (001) fluorite that line is fitted with a tail from each face, which falls to 31% a plane, so its field is the one that the middle would have without the faces' distortions. These ideal interfaces miss our marks against measured ones, which are rough, oxidised and full of defects. Our 52 barriers with HSE06's edges are a mean of 0.6 eV (28%) off, counting three that we couldn't calculate as wholly wrong, and their changes between electrodes 0.47 eV (94%), with 71% of signs right. In GaN the Fermi level always came out too near the valence band, by up to 1.2 eV. In our own tests, HSE06 in the whole stack differed from its edges alone by a mean of 0.15 eV, and by up to 0.7 (25%). An electrode twice as thick moved two stacks' barriers by up to 0.07 eV (3%), and Quantum ESPRESSO matched VASP's PBEsol barriers to a mean of 0.01 eV (under 1%). Faces of nearly the same energy can have very different barriers, and the search can miss a lower one. Between HfO₂, Hf₀.₅Zr₀.₅O₂ and ZrO₂ on one electrode, beyond the usual shift between those films, 30% of the barriers differed by over 0.25 eV (14% of their mean), and the worst by 2.5 eV, which can reverse the change on switching. So such a difference may come from the face that was found, and not from the film or electrode."], "members": [{"member": "HfO₂", "note": "Its cell has 79 Å², with an electrode strained by up to 2%.", "r²SCAN+rVV10": 2.36, "PBEsol": 2.04, "LDA": 1.96, "RPBE": 2.18, "TASK": 2.87}, {"member": "Hf₀.₅Zr₀.₅O₂", "note": "Its cell has 79 Å², with an electrode strained by up to 2%.", "r²SCAN+rVV10": 2.0, "PBEsol": 1.7, "LDA": 1.64, "RPBE": 1.78, "TASK": 2.35}, {"member": "ZrO₂", "note": "Its cell has 80 Å², with an electrode strained by up to 3%.", "r²SCAN+rVV10": 1.91, "PBEsol": 1.62, "LDA": 1.57, "RPBE": 1.69, "TASK": 2.25}], "agreement": {"margin": 0.05, "all methods": {"on_each_member's_sign": {"agree": 3, "disagree": 0}, "on_each_pair's_order": {"agree": 3, "disagree": 0}}, "PBEsol against r²SCAN+rVV10": {"on_each_member's_sign": {"agree": 3, "disagree": 0}, "on_each_pair's_order": {"agree": 3, "disagree": 0}, "mean_difference": -0.303, "mean_absolute_difference_as_percent_of_the_mean_size": 14.5, "mean_absolute_difference_in_changes_between_members_as_percent_of_their_mean_size": 6.7}, "LDA against r²SCAN+rVV10": {"on_each_member's_sign": {"agree": 3, "disagree": 0}, "on_each_pair's_order": {"agree": 3, "disagree": 0}, "mean_difference": -0.367, "mean_absolute_difference_as_percent_of_the_mean_size": 17.5, "mean_absolute_difference_in_changes_between_members_as_percent_of_their_mean_size": 13.3}, "RPBE against r²SCAN+rVV10": {"on_each_member's_sign": {"agree": 3, "disagree": 0}, "on_each_pair's_order": {"agree": 3, "disagree": 0}, "mean_difference": -0.207, "mean_absolute_difference_as_percent_of_the_mean_size": 9.9, "mean_absolute_difference_in_changes_between_members_as_percent_of_their_mean_size": 8.9}, "TASK against r²SCAN+rVV10": {"on_each_member's_sign": {"agree": 3, "disagree": 0}, "on_each_pair's_order": {"agree": 3, "disagree": 0}, "mean_difference": 0.4, "mean_absolute_difference_as_percent_of_the_mean_size": 19.1, "mean_absolute_difference_in_changes_between_members_as_percent_of_their_mean_size": 37.8}}}, {"quantity": "the electron barrier at the top electrode, with the polarisation pointing away from it, with HSE06's band edges, in eV", "methods_and_checks": ["Each is a shorted, periodic stack at 0 K, relaxed in r²SCAN+rVV10 in VASP from one domain, with interfaces that the learned potential PET-MAD proposed. The other methods are single points on that structure. The electrodes are strained onto the film, by amounts and in cells that can differ between members. An alloy is one ordered arrangement. A stack with an electrode of pure Fe, Co or Ni has collinear spin, and any other has no spin, even if it's magnetic. A barrier is the distance from the Fermi level to the film's band edge, extrapolated to its outermost cations along the straight line of the electrostatic potential at its middle's atoms, whose slope is the field. In a polar (001) fluorite that line is fitted with a tail from each face, which falls to 31% a plane, so its field is the one that the middle would have without the faces' distortions. The values with HSE06's edges are r²SCAN+rVV10's, moved by HSE06's shift of the edge in the film's bulk, so for one bulk their changes are r²SCAN+rVV10's own. These ideal interfaces miss our marks against measured ones, which are rough, oxidised and full of defects. Our 52 barriers with HSE06's edges are a mean of 0.6 eV (28%) off, counting three that we couldn't calculate as wholly wrong, and their changes between electrodes 0.47 eV (94%), with 71% of signs right. In GaN the Fermi level always came out too near the valence band, by up to 1.2 eV. In our own tests, HSE06 in the whole stack differed from its edges alone by a mean of 0.15 eV, and by up to 0.7 (25%). An electrode twice as thick moved two stacks' barriers by up to 0.07 eV (3%), and Quantum ESPRESSO matched VASP's PBEsol barriers to a mean of 0.01 eV (under 1%). Faces of nearly the same energy can have very different barriers, and the search can miss a lower one. Between HfO₂, Hf₀.₅Zr₀.₅O₂ and ZrO₂ on one electrode, beyond the usual shift between those films, 30% of the barriers differed by over 0.25 eV (14% of their mean), and the worst by 2.5 eV, which can reverse the change on switching. So such a difference may come from the face that was found, and not from the film or electrode."], "members": [{"member": "HfO₂", "note": "Its cell has 79 Å², with an electrode strained by up to 2%.", "HSE06's edges on r²SCAN+rVV10's line-up": 2.3}, {"member": "Hf₀.₅Zr₀.₅O₂", "note": "Its cell has 79 Å², with an electrode strained by up to 2%.", "HSE06's edges on r²SCAN+rVV10's line-up": 1.93}, {"member": "ZrO₂", "note": "Its cell has 80 Å², with an electrode strained by up to 3%.", "HSE06's edges on r²SCAN+rVV10's line-up": 2.02}]}, {"quantity": "the electron barrier at the top electrode, with the polarisation pointing away from it, in eV", "methods_and_checks": ["Each is a shorted, periodic stack at 0 K, relaxed in r²SCAN+rVV10 in VASP from one domain, with interfaces that the learned potential PET-MAD proposed. The other methods are single points on that structure. The electrodes are strained onto the film, by amounts and in cells that can differ between members. An alloy is one ordered arrangement. A stack with an electrode of pure Fe, Co or Ni has collinear spin, and any other has no spin, even if it's magnetic. A barrier is the distance from the Fermi level to the film's band edge, extrapolated to its outermost cations along the straight line of the electrostatic potential at its middle's atoms, whose slope is the field. In a polar (001) fluorite that line is fitted with a tail from each face, which falls to 31% a plane, so its field is the one that the middle would have without the faces' distortions. These ideal interfaces miss our marks against measured ones, which are rough, oxidised and full of defects. Our 52 barriers with HSE06's edges are a mean of 0.6 eV (28%) off, counting three that we couldn't calculate as wholly wrong, and their changes between electrodes 0.47 eV (94%), with 71% of signs right. In GaN the Fermi level always came out too near the valence band, by up to 1.2 eV. In our own tests, HSE06 in the whole stack differed from its edges alone by a mean of 0.15 eV, and by up to 0.7 (25%). An electrode twice as thick moved two stacks' barriers by up to 0.07 eV (3%), and Quantum ESPRESSO matched VASP's PBEsol barriers to a mean of 0.01 eV (under 1%). Faces of nearly the same energy can have very different barriers, and the search can miss a lower one. Between HfO₂, Hf₀.₅Zr₀.₅O₂ and ZrO₂ on one electrode, beyond the usual shift between those films, 30% of the barriers differed by over 0.25 eV (14% of their mean), and the worst by 2.5 eV, which can reverse the change on switching. So such a difference may come from the face that was found, and not from the film or electrode."], "members": [{"member": "HfO₂", "note": "Its cell has 79 Å², with an electrode strained by up to 2%.", "r²SCAN+rVV10": 1.87, "PBEsol": 1.59, "LDA": 1.52, "RPBE": 1.73, "TASK": 2.34}, {"member": "Hf₀.₅Zr₀.₅O₂", "note": "Its cell has 79 Å², with an electrode strained by up to 2%.", "r²SCAN+rVV10": 1.51, "PBEsol": 1.26, "LDA": 1.2, "RPBE": 1.32, "TASK": 1.82}, {"member": "ZrO₂", "note": "Its cell has 80 Å², with an electrode strained by up to 3%.", "r²SCAN+rVV10": 1.61, "PBEsol": 1.35, "LDA": 1.31, "RPBE": 1.41, "TASK": 1.92}], "agreement": {"margin": 0.05, "all methods": {"on_each_member's_sign": {"agree": 3, "disagree": 0}, "on_each_pair's_order": {"agree": 3, "disagree": 0}}, "PBEsol against r²SCAN+rVV10": {"on_each_member's_sign": {"agree": 3, "disagree": 0}, "on_each_pair's_order": {"agree": 3, "disagree": 0}, "mean_difference": -0.263, "mean_absolute_difference_as_percent_of_the_mean_size": 15.8, "mean_absolute_difference_in_changes_between_members_as_percent_of_their_mean_size": 8.3}, "LDA against r²SCAN+rVV10": {"on_each_member's_sign": {"agree": 3, "disagree": 0}, "on_each_pair's_order": {"agree": 3, "disagree": 0}, "mean_difference": -0.32, "mean_absolute_difference_as_percent_of_the_mean_size": 19.2, "mean_absolute_difference_in_changes_between_members_as_percent_of_their_mean_size": 13.9}, "RPBE against r²SCAN+rVV10": {"on_each_member's_sign": {"agree": 3, "disagree": 0}, "on_each_pair's_order": {"agree": 3, "disagree": 0}, "mean_difference": -0.177, "mean_absolute_difference_as_percent_of_the_mean_size": 10.6, "mean_absolute_difference_in_changes_between_members_as_percent_of_their_mean_size": 16.7}, "TASK against r²SCAN+rVV10": {"on_each_member's_sign": {"agree": 3, "disagree": 0}, "on_each_pair's_order": {"agree": 3, "disagree": 0}, "mean_difference": 0.363, "mean_absolute_difference_as_percent_of_the_mean_size": 21.8, "mean_absolute_difference_in_changes_between_members_as_percent_of_their_mean_size": 44.4}}}, {"quantity": "the upward polarisation in the film's middle, as a share of the bulk's at the same strain, after relaxing from the upward state", "methods_and_checks": ["Each is a shorted, periodic stack at 0 K, relaxed in r²SCAN+rVV10 in VASP from one domain, with interfaces that the learned potential PET-MAD proposed. The other methods are single points on that structure. The electrodes are strained onto the film, by amounts and in cells that can differ between members. An alloy is one ordered arrangement. A stack with an electrode of pure Fe, Co or Ni has collinear spin, and any other has no spin, even if it's magnetic. The barriers' changes on switching also miss our mark. Eight are a mean of 0.7 eV (130%) from measured ones, which is worse than guessing no change. SrRuO₃'s screening length on BaTiO₃ is 2.1 and 3.4 times two measured ones. An electrode twice as thick moved two stacks' changes by 0.05 eV (14 and 10%). Faces of nearly the same energy can have very different barriers, and the search can miss a lower one. Between HfO₂, Hf₀.₅Zr₀.₅O₂ and ZrO₂ on one electrode, beyond the usual shift between those films, 30% of the barriers differed by over 0.25 eV (14% of their mean), and the worst by 2.5 eV, which can reverse the change on switching. So such a difference may come from the face that was found, and not from the film or electrode."], "members": [{"member": "HfO₂", "note": "Its cell has 79 Å², with an electrode strained by up to 2%.", "r²SCAN+rVV10": 1.05}, {"member": "Hf₀.₅Zr₀.₅O₂", "note": "Its cell has 79 Å², with an electrode strained by up to 2%.", "r²SCAN+rVV10": 1.05}, {"member": "ZrO₂", "note": "Its cell has 80 Å², with an electrode strained by up to 3%.", "r²SCAN+rVV10": 1.04}]}, {"quantity": "the top electrode's electron barrier with the polarisation pointing away from it, less that with it pointing towards it, in eV", "methods_and_checks": ["Each is a shorted, periodic stack at 0 K, relaxed in r²SCAN+rVV10 in VASP from one domain, with interfaces that the learned potential PET-MAD proposed. The other methods are single points on that structure. The electrodes are strained onto the film, by amounts and in cells that can differ between members. An alloy is one ordered arrangement. A stack with an electrode of pure Fe, Co or Ni has collinear spin, and any other has no spin, even if it's magnetic. A barrier is the distance from the Fermi level to the film's band edge, extrapolated to its outermost cations along the straight line of the electrostatic potential at its middle's atoms, whose slope is the field. In a polar (001) fluorite that line is fitted with a tail from each face, which falls to 31% a plane, so its field is the one that the middle would have without the faces' distortions. A cubic electrode on a perovskite starts from one registry in both polarities, and otherwise each polarity has its own lowest interfaces. A change in their bonding can outweigh the imperfect screening, and reverse the sign. The barriers' changes on switching also miss our mark. Eight are a mean of 0.7 eV (130%) from measured ones, which is worse than guessing no change. SrRuO₃'s screening length on BaTiO₃ is 2.1 and 3.4 times two measured ones. An electrode twice as thick moved two stacks' changes by 0.05 eV (14 and 10%). Faces of nearly the same energy can have very different barriers, and the search can miss a lower one. Between HfO₂, Hf₀.₅Zr₀.₅O₂ and ZrO₂ on one electrode, beyond the usual shift between those films, 30% of the barriers differed by over 0.25 eV (14% of their mean), and the worst by 2.5 eV, which can reverse the change on switching. So such a difference may come from the face that was found, and not from the film or electrode."], "members": [{"member": "HfO₂", "note": "Its cell has 79 Å², with an electrode strained by up to 2%.", "r²SCAN+rVV10": -0.48, "PBEsol": -0.44, "LDA": -0.44, "RPBE": -0.45, "TASK": -0.52}, {"member": "Hf₀.₅Zr₀.₅O₂", "note": "Its cell has 79 Å², with an electrode strained by up to 2%.", "r²SCAN+rVV10": -0.49, "PBEsol": -0.45, "LDA": -0.44, "RPBE": -0.46, "TASK": -0.53}, {"member": "ZrO₂", "note": "Its cell has 80 Å², with an electrode strained by up to 3%.", "r²SCAN+rVV10": -0.29, "PBEsol": -0.27, "LDA": -0.26, "RPBE": -0.28, "TASK": -0.32}], "agreement": {"margin": 0.05, "all methods": {"on_each_member's_sign": {"agree": 3, "disagree": 0}, "on_each_pair's_order": {"agree": 2, "disagree": 0, "too_close_to_tell": 1}}, "PBEsol against r²SCAN+rVV10": {"on_each_member's_sign": {"agree": 3, "disagree": 0}, "on_each_pair's_order": {"agree": 2, "disagree": 0, "too_close_to_tell": 1}, "mean_difference": 0.0333, "mean_absolute_difference_as_percent_of_the_mean_size": 7.9, "mean_absolute_difference_in_changes_between_members_as_percent_of_their_mean_size": 10.0}, "LDA against r²SCAN+rVV10": {"on_each_member's_sign": {"agree": 3, "disagree": 0}, "on_each_pair's_order": {"agree": 2, "disagree": 0, "too_close_to_tell": 1}, "mean_difference": 0.04, "mean_absolute_difference_as_percent_of_the_mean_size": 9.5, "mean_absolute_difference_in_changes_between_members_as_percent_of_their_mean_size": 10.0}, "RPBE against r²SCAN+rVV10": {"on_each_member's_sign": {"agree": 3, "disagree": 0}, "on_each_pair's_order": {"agree": 2, "disagree": 0, "too_close_to_tell": 1}, "mean_difference": 0.0233, "mean_absolute_difference_as_percent_of_the_mean_size": 5.6, "mean_absolute_difference_in_changes_between_members_as_percent_of_their_mean_size": 10.0}, "TASK against r²SCAN+rVV10": {"on_each_member's_sign": {"agree": 3, "disagree": 0}, "on_each_pair's_order": {"agree": 2, "disagree": 0, "too_close_to_tell": 1}, "mean_difference": -0.0367, "mean_absolute_difference_as_percent_of_the_mean_size": 8.7, "mean_absolute_difference_in_changes_between_members_as_percent_of_their_mean_size": 5.0}}}, {"quantity": "the top electrode's effective screening length, in Å", "methods_and_checks": ["Each is a shorted, periodic stack at 0 K, relaxed in r²SCAN+rVV10 in VASP from one domain, with interfaces that the learned potential PET-MAD proposed. The other methods are single points on that structure. The electrodes are strained onto the film, by amounts and in cells that can differ between members. An alloy is one ordered arrangement. A stack with an electrode of pure Fe, Co or Ni has collinear spin, and any other has no spin, even if it's magnetic. A barrier is the distance from the Fermi level to the film's band edge, extrapolated to its outermost cations along the straight line of the electrostatic potential at its middle's atoms, whose slope is the field. In a polar (001) fluorite that line is fitted with a tail from each face, which falls to 31% a plane, so its field is the one that the middle would have without the faces' distortions. The effective screening length is ε₀ times the barrier's change on switching, over the displacement field's. A cubic electrode on a perovskite starts from one registry in both polarities, and otherwise each polarity has its own lowest interfaces. A change in their bonding can outweigh the imperfect screening, and reverse the sign. The barriers' changes on switching also miss our mark. Eight are a mean of 0.7 eV (130%) from measured ones, which is worse than guessing no change. SrRuO₃'s screening length on BaTiO₃ is 2.1 and 3.4 times two measured ones. An electrode twice as thick moved two stacks' changes by 0.05 eV (14 and 10%). Faces of nearly the same energy can have very different barriers, and the search can miss a lower one. Between HfO₂, Hf₀.₅Zr₀.₅O₂ and ZrO₂ on one electrode, beyond the usual shift between those films, 30% of the barriers differed by over 0.25 eV (14% of their mean), and the worst by 2.5 eV, which can reverse the change on switching. So such a difference may come from the face that was found, and not from the film or electrode."], "members": [{"member": "HfO₂", "note": "Its cell has 79 Å², with an electrode strained by up to 2%.", "r²SCAN+rVV10": -0.037}, {"member": "Hf₀.₅Zr₀.₅O₂", "note": "Its cell has 79 Å², with an electrode strained by up to 2%.", "r²SCAN+rVV10": -0.037}, {"member": "ZrO₂", "note": "Its cell has 80 Å², with an electrode strained by up to 3%.", "r²SCAN+rVV10": -0.023}]}, {"quantity": "the field along the polarisation, in MV/cm", "methods_and_checks": ["Each is a shorted, periodic stack at 0 K, relaxed in r²SCAN+rVV10 in VASP from one domain, with interfaces that the learned potential PET-MAD proposed. The other methods are single points on that structure. The electrodes are strained onto the film, by amounts and in cells that can differ between members. An alloy is one ordered arrangement. A stack with an electrode of pure Fe, Co or Ni has collinear spin, and any other has no spin, even if it's magnetic. A barrier is the distance from the Fermi level to the film's band edge, extrapolated to its outermost cations along the straight line of the electrostatic potential at its middle's atoms, whose slope is the field. In a polar (001) fluorite that line is fitted with a tail from each face, which falls to 31% a plane, so its field is the one that the middle would have without the faces' distortions. A cubic electrode on a perovskite starts from one registry in both polarities, and otherwise each polarity has its own lowest interfaces. A change in their bonding can outweigh the imperfect screening, and reverse the sign. The barriers' changes on switching also miss our mark. Eight are a mean of 0.7 eV (130%) from measured ones, which is worse than guessing no change. SrRuO₃'s screening length on BaTiO₃ is 2.1 and 3.4 times two measured ones. An electrode twice as thick moved two stacks' changes by 0.05 eV (14 and 10%). Faces of nearly the same energy can have very different barriers, and the search can miss a lower one. Between HfO₂, Hf₀.₅Zr₀.₅O₂ and ZrO₂ on one electrode, beyond the usual shift between those films, 30% of the barriers differed by over 0.25 eV (14% of their mean), and the worst by 2.5 eV, which can reverse the change on switching. So such a difference may come from the face that was found, and not from the film or electrode."], "members": [{"member": "HfO₂", "note": "Its cell has 79 Å², with an electrode strained by up to 2%.", "r²SCAN+rVV10": 2.14, "PBEsol": 1.96, "LDA": 1.93, "RPBE": 2.01, "TASK": 2.31}, {"member": "Hf₀.₅Zr₀.₅O₂", "note": "Its cell has 79 Å², with an electrode strained by up to 2%.", "r²SCAN+rVV10": 2.16, "PBEsol": 1.96, "LDA": 1.92, "RPBE": 2.02, "TASK": 2.35}, {"member": "ZrO₂", "note": "Its cell has 80 Å², with an electrode strained by up to 3%.", "r²SCAN+rVV10": 1.29, "PBEsol": 1.17, "LDA": 1.14, "RPBE": 1.24, "TASK": 1.43}], "agreement": {"margin": 0.3, "all methods": {"on_each_member's_sign": {"agree": 3, "disagree": 0}, "on_each_pair's_order": {"agree": 2, "disagree": 0, "too_close_to_tell": 1}}, "PBEsol against r²SCAN+rVV10": {"on_each_member's_sign": {"agree": 3, "disagree": 0}, "on_each_pair's_order": {"agree": 2, "disagree": 0, "too_close_to_tell": 1}, "mean_difference": -0.167, "mean_absolute_difference_as_percent_of_the_mean_size": 8.9, "mean_absolute_difference_in_changes_between_members_as_percent_of_their_mean_size": 9.2}, "LDA against r²SCAN+rVV10": {"on_each_member's_sign": {"agree": 3, "disagree": 0}, "on_each_pair's_order": {"agree": 2, "disagree": 0, "too_close_to_tell": 1}, "mean_difference": -0.2, "mean_absolute_difference_as_percent_of_the_mean_size": 10.7, "mean_absolute_difference_in_changes_between_members_as_percent_of_their_mean_size": 10.3}, "RPBE against r²SCAN+rVV10": {"on_each_member's_sign": {"agree": 3, "disagree": 0}, "on_each_pair's_order": {"agree": 2, "disagree": 0, "too_close_to_tell": 1}, "mean_difference": -0.107, "mean_absolute_difference_as_percent_of_the_mean_size": 5.7, "mean_absolute_difference_in_changes_between_members_as_percent_of_their_mean_size": 10.3}, "TASK against r²SCAN+rVV10": {"on_each_member's_sign": {"agree": 3, "disagree": 0}, "on_each_pair's_order": {"agree": 2, "disagree": 0, "too_close_to_tell": 1}, "mean_difference": 0.167, "mean_absolute_difference_as_percent_of_the_mean_size": 8.9, "mean_absolute_difference_in_changes_between_members_as_percent_of_their_mean_size": 5.7}}}]}